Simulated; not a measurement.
{"formula": "Gd2Ge2O7", "space_group": "P1", "property": "band gap and magnetic moments under pressure", "method": {"name": "r²SCAN, from cells of slightly less and more volume with the shape and atoms relaxed, at 0 K", "program": "dft", "known_error": "In our tests of r²SCAN on nine mostly stiff crystals without moments, the gap's dE/d ln V was on average 1.0 eV from the measured one and its dE/dP 7 meV per GPa, though a soft crystal's error per GPa can be many times that, and those tests say nothing of a magnet's slopes."}, "notes": ["The remaining notes are on the crystal's structure and ground state.", "A crystal with this formula and space group has been made, but this one began from another, predicted structure, and needn't have the same arrangement of atoms.", "The gap in r²SCAN is typically 20 to 30% too narrow, by our tests.", "r²SCAN can choose the wrong magnetic order, or give one to a crystal that really has none."], "caution": "The crystal's structure or ground state is in some doubt; see the notes after the results.", "values": {"gap_slope_with_pressure_meV_per_GPa": null, "gap_slope_with_log_volume_eV": null, "least_direct_gap_slope_with_log_volume_eV": null, "log_moment_slope_with_log_volume": null, "hydrostatic_bulk_modulus_GPa": null}, "structure": {"cell": {"a": 6.749, "b": 6.846, "c": 6.899, "alpha": 64.54, "beta": 86.8, "gamma": 87.49}, "sites": [["Gd", "1a", 0, 0, 0], ["Gd", "1a", 0.0619, 0.5107, 0.4908], ["Gd", "1a", 0.3028, 0.9784, 0.4982], ["Gd", "1a", 0.5803, 0.4293, 0.8476], ["Ge", "1a", 0.1137, 0.4714, 0.9784], ["Ge", "1a", 0.4708, 0.8707, 0.0381], ["Ge", "1a", 0.5661, 0.4263, 0.353], ["Ge", "1a", 0.8062, 0.9903, 0.5044], ["O", "1a", 0.0229, 0.6132, 0.1231], ["O", "1a", 0.2539, 0.6055, 0.7328], ["O", "1a", 0.2586, 0.2361, 0.1087], ["O", "1a", 0.2902, 0.9591, 0.8509], ["O", "1a", 0.3412, 0.3245, 0.4805], ["O", "1a", 0.3596, 0.7835, 0.2957], ["O", "1a", 0.5656, 0.6052, 0.0761], ["O", "1a", 0.62, 0.8194, 0.6553], ["O", "1a", 0.6606, 0.054, 0.9663], ["O", "1a", 0.6686, 0.2043, 0.3033], ["O", "1a", 0.7151, 0.4824, 0.5148], ["O", "1a", 0.9253, 0.3816, 0.8667], ["O", "1a", 0.9734, 0.8768, 0.373], ["O", "1a", 0.978, 0.0956, 0.6153]], "relaxed_in": "r²SCAN", "starting_structure": "a calculated one from the Open Quantum Materials Database"}, "ground_state": {"method": "r²SCAN", "program": "dft", "energy_above_hull_meV_per_atom": 15, "band_gap_eV": 4.37, "magnetic_order": "ferrimagnetic", "kind_of_order_is_decided_in_this_method": false}, "notes_on_the_results": {"notes": ["Under pressure the cell's shape doesn't follow smoothly, so the numbers that follow may be far off, and don't count as results. With 2% less and more volume (steps of 0.02 in ln V), and the shape and atoms relaxed, in the same magnetic order, the pressure changes by +3.13 and −1.38 GPa, which is a bulk modulus of 113 GPa. Each 1% of volume changes a by 0.42%, b by 0.57% and c by 0.39%, and the angles too. The r²SCAN gap changes by +89 meV when squeezed and by −131 meV when stretched. Those make no single slope, as the top of the valence bands moves to another k-point when stretched. The squeezed side alone gives a dE/d ln V of −4.43 eV and the stretched side −6.54, and neither counts as a result. The least direct gap changes by +97 meV when squeezed and by −101 meV when stretched, so its dE/d ln V is −4.93 eV and its dE/dP is 43.8 meV per GPa. The integral of the spin density's size, which is 1.28 μB per atom, changes by −0.02% when squeezed and by 0.00% when stretched, so d ln m/d ln V is 0.00.", "The remaining notes are on the crystal's structure and ground state.", "The crystal lies 15 meV per atom above another structure of this formula, one from OQMD in space group P4_12_12.", "The magnetic order is undecided, since the lowest states are too close to rank with confidence. Its opposed Gd moments are equal, as in an antiferromagnet, and it counts as ferrimagnetic only because no symmetry relates their sites."]}, "run_times": {"this_property": ["r²SCAN relaxation in a fixed cell, 11 runs (22 atoms, 150 k-points, spin-polarised): from 2.6 min (4 steps) to 5.8 min (6 steps) on 16 vCPUs (AMD EPYC), summing to 47 min.", "r²SCAN single point with band energies, 3 runs (22 atoms, 150 k-points, spin-polarised): from 80 s to 98 s (both of those: bands at 69 k-points) on 16 vCPUs (AMD EPYC), summing to 4.3 min.", "Together these used 14 vCPU-hours."]}}